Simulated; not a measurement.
{"formula": "Ba6AlSb2", "space_group": "P-62m", "property": "magnetic moments under pressure", "method": {"name": "r²SCAN+rVV10, from cells of slightly less and more volume with the shape and atoms relaxed, at 0 K", "program": "dft", "known_error": "In our tests of r²SCAN on three strongly magnetic metals, the net moment's fall with pressure was within 12% of the measured one in two of them, but three times too small in YFe₂, and in 29 crystals whose d ln m/d ln V was 1 or more, another meta-GGA found no magnetic order in half, and typically differed by a factor of two in the rest."}, "notes": ["The values leave out spin–orbit coupling."], "caution": "The crystal's structure or ground state is in some doubt; see the notes after the results.", "structure": {"cell": {"a": 9.116, "c": 5.307}, "sites": [["Ba", "3f", 0.4222, 0, 0], ["Ba", "3g", 0.7451, 0, 0.5], ["Al", "1a", 0, 0, 0], ["Sb", "2d", "1/3", "2/3", 0.5]], "relaxed_in": "r²SCAN+rVV10", "starting_structure": "a calculated one from the Alexandria database"}, "values": {"log_moment_slope_with_log_volume": 3.68, "hydrostatic_bulk_modulus_GPa": 22.0}, "ground_state": {"method": "r²SCAN+rVV10", "program": "dft", "energy_above_hull_meV_per_atom": 28, "magnetic_order": "ferromagnetic", "kind_of_order_is_decided_in_this_method": false}, "notes_on_the_results": {"notes": ["With 2% less and more volume (steps of 0.02 in ln V), and the shape and atoms relaxed, in the same magnetic order, the pressure changes by +0.46 and −0.42 GPa, which is a bulk modulus of 22.0 GPa. Each 1% of volume changes a by 0.31% and c by 0.38%.", "The integral of the spin density's size, which is 0.15 μB per atom, changes by −7.64% when squeezed and by +7.06% when stretched, so d ln m/d ln V is 3.68. The net moment changes by −0.045 and +0.038 μB per formula unit.", "The remaining notes are on the crystal's structure and ground state.", "The magnetic order is undecided, since no order with opposed spins was tried. DFT often gives a metal weak moments that the real one lacks, so this one's may not be real."]}, "run_times": {"this_property": ["r²SCAN+rVV10 relaxation in a fixed cell, 5 runs (9 atoms, 360 k-points, spin-polarised): from 32 s (1 step) to 70 s (3 steps) on 16 vCPUs (AMD EPYC), summing to 3.9 min."]}}